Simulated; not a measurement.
{"formula": "Ag2GeTe4", "space_group": "I-42m", "property": "Bader charges", "method": {"name": "r²SCAN+rVV10, with Bader's analysis of the density", "program": "our DFT code", "known_error": "In our tests on over 100 crystals, our DFT code's and VASP's mean charges of an element differed by 0.01 e in the median, and by about 0.3 e at most, in perchlorates, where our DFT code's match a calculation with all the electrons."}, "notes": ["A Bader charge is not an oxidation state: in a salt it's usually smaller, and in an alloy it also counts how the atoms share the space.", "Our own script averages the atoms' charges, and gives any maximum of the density on a bond between two like atoms of a non-metal or metalloid to those atoms.", "Electrons between the atoms, as in an electride, count as an atom's unless the density has a maximum there.", "The values leave out spin–orbit coupling."], "caution": "The crystal's structure or ground state is in some doubt; see the notes after the results.", "structure": {"cell": {"a": 5.828, "c": 12.451}, "sites": [["Ag", "4d", 0, 0.5, 0.25], ["Ge", "2a", 0, 0, 0], ["Te", "8i", 0.2285, 0.2285, 0.3926]], "relaxed_in": "r²SCAN+rVV10", "starting_structure": "a calculated one from the Alexandria database"}, "values": {"mean_charges_e": {"Ag": 0.09, "Ge": 0.42, "Te": -0.15}, "mean_basin_volumes_Å3": {"Ag": 24.1, "Ge": 20.6, "Te": 35.7}}, "ground_state": {"method": "r²SCAN+rVV10", "program": "our DFT code", "energy_above_hull_meV_per_atom": 96, "magnetic_order": "none"}, "notes_on_the_results": {"notes": ["The remaining notes are on the crystal's structure and ground state.", "Spin–orbit coupling takes the ground state's density of states at the Fermi level from 0.77 to 0.60 per eV per atom. So large a change may come from a sharp peak, and is then unreliable."]}, "run_times": {"this_property": ["Our DFT code, r²SCAN+rVV10 single point with Bader charges (7 atoms, 400 k-points): 40 s on 4 vCPUs (Intel Xeon)."]}}